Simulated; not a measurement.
{"formula": "Ta2O5", "space_group": "C2/c", "property": "point defect", "of": {"defect": "B on O's site", "site": ["O", "8f", 0.1103, 0.4452, 0.975]}, "method": {"name": "HSE06 supercell at one k-point, with the atoms relaxed from where r²SCAN left them after a search in PBEsol, and corrected for its size, with r²SCAN's changes of energy in a larger supercell of 168 atoms", "program": "VASP 6.6.1, with our DFT code for the band gap and the permittivities, and pydefect 0.10.1 for the correction", "known_error": "This sort of defect wasn't checked systematically, but donors' levels deeper than 0.1 eV were 0.3 eV from measured ones on average, and anion vacancies' 0.5 eV; those tests had no larger supercell and no relaxation in the hybrid. This method failed a later check on impurities of many sorts, though it would have passed without the cases in Ge. It missed 11 of 52 measured levels, and we allowed at most a fifth. With each missed one put at a band edge, it was off by 17% of the gap on average, and a guess of mid-gap by 24%. That leaves out 54 more, which it hadn't settled or hadn't been run for. Of the 33 in hosts other than Ge it missed 2, and was off by 9%, against that guess's 24%."}, "notes": ["In such a compound of Ta, HSE06's gap may be too wide as well as too narrow, and the levels' depths err with it.", "The remaining notes are on the crystal's structure and ground state.", "In a wide-gap oxide of Ti, V, Nb, Ta, Mo or W, the gap in r²SCAN is typically 0 to 15% below the measured edge of absorption, by our tests."], "caution": "Some of these results are doubtful; see the notes after them.", "structure": {"cell": {"a": 12.82, "b": 4.867, "c": 5.534, "beta": 103.83}, "sites": [["Ta", "8f", 0.1403, 0.2463, 0.2653], ["O", "4e", 0, 0.1032, 0.25], ["O", "8f", 0.1103, 0.4452, 0.975], ["O", "8f", 0.2049, 0.0707, 0.6276]], "relaxed_in": "r²SCAN", "starting_structure": "a calculated one from the Open Quantum Materials Database"}, "values": {"host_band_gap_eV": 4.7, "stable_charges": null, "transition_levels": [{"charges": "+3/0", "above_valence_band_eV": 4.13, "below_conduction_band_eV": 0.58}, {"charges": "0/-2", "above_valence_band_eV": null, "below_conduction_band_eV": null}]}, "ground_state": {"method": "r²SCAN", "program": "our DFT code", "energy_above_hull_meV_per_atom": 0, "magnetic_order": "none"}, "notes_on_the_results": {"notes": ["Charges from +3 to −3 were calculated, in a supercell of 70 atoms whose images lie 9.7 Å apart. There, at one mean-value k-point, away from Γ, VASP relaxed 156 defect structures with PBEsol, and then, with r²SCAN, the best at each charge that the defect held. A relaxation stops, often at its first step in the second functional, once it is predicted to gain under 4 meV more in the first or 8 meV in the second, and that gain is counted. One that runs out of steps may have up to 50 meV left. The size correction (after Kumagai and Oba) uses a static permittivity of 20 to 47 by axis. Each of three sites of O had its own search through the charges. The numbers here are for the site O2, on which the defect costs least in r²SCAN, to within 0.05 eV, at a charge of 0.", "VASP then relaxed the perfect cell and eight of the defect's structures in HSE06, on the same lattice. The perfect cell's atoms moved by up to 0.04 Å, which gained 0.08 eV, and the defect's structures were given the same moves beforehand. The valence-band top is the perfect cell's highest level, moved by r²SCAN's step from its k-point to the true top. The gap of 4.70 eV is HSE06's by our DFT code on r²SCAN's structure, plus the 0.01 eV by which relaxing widened it at the cell's k-point. These values leave out spin–orbit coupling, which narrows the ground state's gap by 0.04 eV.", "At a charge of −1 it was run only without spin, between two states that have spin. So a lower state there may have been missed, and the level that skips it isn't settled.", "With r²SCAN, VASP also relaxed the states that are stable or nearly so in a larger supercell, of 168 atoms whose images lie 12.8 Å apart, and corrected them likewise. That changed their energies by +0.25 eV at +3, +0.03 eV at +2, −0.02 eV at +1, +0.03 eV at 0, +0.02 eV at −1, +0.09 eV at −2 and +0.12 eV at −3. HSE06 wasn't run in that cell, and its energies at those charges are given the same changes.", "As the Fermi level rises through the gap, the defect's charge seems to go from +3 to 0, then −2. (+3/0) lies 4.13 eV above the valence-band top and 0.58 eV below the conduction-band bottom. It takes more than one electron at once, but there the charge +2 lies 0.02 eV higher and +1 lies 0.05 eV higher, so near that a negative U isn't shown. (0/−2) isn't settled, and came out 4.15 eV above the valence-band top and 0.56 eV below the conduction-band bottom. It takes more than one electron at once, but there the charge −1 lies 0.07 eV higher, so near that a negative U isn't shown.", "Counting from the valence-band top, the study from r²SCAN's energies, in HSE06's gap of 4.69 eV on r²SCAN's structure, has (+3/0) at 3.98 eV; (0/−2) at 4.16 eV. That study's energy at a charge of 0 isn't plain r²SCAN's, whose self-interaction tends to spread a carrier. The trapped electron's energy is taken from its orbital, as calculated in the same structure without that carrier.", "At a charge of −2, with one unpaired electron and 73% of the atoms' spin on one Ta, it has 1 O at 1.44 Å and 1 Ta at 2.10 Å, where O had 2 Ta at 1.83 to 1.99 Å (of which 1 Ta is now 2.21 Å away), and lies 1.3 Å off the site. At a charge of 0, with one unpaired electron and 64% of the atoms' spin on one Ta, it has 1 O at 1.36 Å, where O had 2 Ta at 1.83 to 1.99 Å (of which 2 Ta are now 2.33 to 2.39 Å away), and lies 1.2 Å off the site. At a charge of +3, it has 2 O at 1.37 to 1.41 Å, where O had 2 Ta at 1.83 to 1.99 Å (of which 2 Ta are now 2.23 to 2.72 Å away), and lies 1.7 Å off the site.", "At a charge of −3 it can rearrange, but the best such structure that was found misses being stable by 0.43 eV where it comes nearest: it has 2 Ta at 1.99 Å, where O had 2 Ta at 1.83 to 1.99 Å, and lies 0.8 Å off the site.", "The defect's own relaxation in HSE06 gained 0.02 eV at +3, 0.31 eV at +2, 0.02 eV at +1, 0.10 eV at 0, 0.03 eV at −1, 0.04 eV at −2 and 0.02 eV at −3. With self-interaction taken out, the study in r²SCAN traps an electron 0.77 eV from the conduction-band bottom, at a charge of 0. Methods can differ by half an eV or more on such a carrier, even on one structure.", "The following capture's numbers are only for information, and aren't settled, since one of its two states isn't counted as stable. At a charge of 0 the defect can capture a hole from the valence-band top, which frees 4.08 eV. The atoms then move, by 3.1 amu^½ Å in mass-weighted distance, and give 0.82 eV to phonons, so the emission peaks at 3.26 eV. Of that relaxation, 0.32 eV is the correction for the cell's size, mostly for the ions' polarisation beyond it. The motion and its forces are only those within the cell. By the forces that set off that motion, the phonons' mean energy is 71 meV, and so the Huang–Rhys factor is 12. That makes the band 0.57 eV wide at half its height in the cold, and 0.61 eV at 300 K. The two states' parabolas cross 3.2 eV up, which is the classical barrier to capture without light. Any error in HSE06's gap passes into these energies. This capture is at the level (+1/0), 4.08 eV above the valence-band top and 0.62 eV below the conduction-band bottom. That isn't among the levels above, since the state at a charge of +1 misses being stable by 0.05 eV where it comes nearest. In that state, it has 1 O at 1.37 Å, where O had 2 Ta at 1.83 to 1.99 Å (of which 2 Ta are now 2.35 to 2.50 Å away), and lies 1.2 Å off the site.", "The levels on the other sites are only for information, and are from r²SCAN's energies in the first supercell, counted from HSE06's valence-band top. On O1 it costs 0.23 eV more in mid-gap, and has (+3/+2) at 3.89 eV; (+2/−2) at 4.11 eV; (−2/−3) at 4.22 eV. On O3 it costs 0.63 eV more in mid-gap, and has (+3/+2) at 3.92 eV; (+2/−1) at 4.02 eV; (−1/−3) at 4.24 eV.", "No charge more positive than +3 was calculated, though it may reach one, so a level may be missing. Only the nearest neighbours are listed, so longer bonds may be left out. An element's sites are numbered in the order in which the structure lists them.", "The functionals r²SCAN and DD-RSH-CAM agree that this defect can turn positive (a donor level) or negative (an acceptor level), but not on its charges: in r²SCAN it is stable at a charge of +3, 0 and −2; in DD-RSH-CAM at +3, +2 and −2. A level counts here however deep it is, and needn't dope the crystal. Further charges may be stable in each. The defect has no settled list of charges in HSE06. The one level that can be compared is (+3/0): r²SCAN and HSE06 put it 85% and 88% of the way up their gaps, and differ by 3% of the gap. Levels that aren't settled in HSE06 are left out of this comparison, and the functionals may differ more on those. These results aren't independent: each hybrid starts from r²SCAN's structures and spins and tries no other charge, and r²SCAN takes HSE06's band edges."]}, "run_times": {"this_property": ["Our DFT code, r²SCAN single point (14 atoms, 60 k-points): 4 s on 4 vCPUs (AMD EPYC).", "Our DFT code, HSE06 single point with band energies (14 atoms, 36 k-points, bands at 7 k-points): 61 s on 16 vCPUs (AMD EPYC).", "Our DFT code, r²SCAN single point with band energies (14 atoms, 120 k-points, bands at 4 k-points): 8 s on 4 vCPUs (AMD EPYC).", "Our DFT code, r²SCAN DFPT Γ-point phonons, permittivity and Born charges with their ground state (14 atoms, 60 k-points, further k-points of its own for the field's response): 23 s on 16 vCPUs (AMD EPYC).", "pydefect, finite-size charge corrections, 186 runs: 2 to 5 s each on 4 vCPUs, summing to 7.9 min.", "Its runs, timed or not, include those on the perfect crystal, and the semilocal search for the defect's structures."]}}